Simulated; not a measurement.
{"formula": "Rb2PdF6", "space_group": "Fm-3m", "property": "point defect", "of": {"defect": "interstitial Rb"}, "method": {"name": "HSE06 supercell at one k-point, with the atoms held where r²SCAN left them after a search in PBEsol, and corrected for its size", "program": "VASP 6.6.1, with our DFT code for the band gap and the permittivities, and pydefect 0.10.1 for the correction"}, "notes": ["Charges from +1 to −1 were calculated, in a supercell of 54 atoms whose images lie 10.5 Å apart. There, at one mean-value k-point, away from Γ, VASP relaxed six defect structures with PBEsol, and then, with r²SCAN, the best at each charge that the defect held. A relaxation stops, often at its first step in the second functional, once it is predicted to gain under 4 meV more in the first or 8 meV in the second, and that gain is counted. One that runs out of steps may have up to 50 meV left. The size correction (after Kumagai and Oba) uses a static permittivity of 4.9.", "Only its likeliest places were calculated, so a lower one may have been missed. Only the nearest neighbours are listed, so longer bonds may be left out.", "In such a compound of Pd, HSE06's gap may be too wide as well as too narrow, and the levels' depths err with it.", "The remaining notes are on the crystal's structure and ground state.", "In our tests on compounds of Rh, Ir, Pd, Pt or Au with oxygen or a halogen, the gap in r²SCAN was typically 30 to 50% narrower than HSE06's, which may itself be too wide."], "caution": "Some of these results are doubtful; see the notes after them.", "values": {"host_band_gap_eV": 4.61, "stable_charges": [1, 0], "further_charges_may_be_stable": true, "transition_levels": [{"charges": "+1/0", "above_valence_band_eV": 3.59, "below_conduction_band_eV": 1.02}]}, "structure": {"cell": {"a": 8.538}, "sites": [["Rb", "8c", 0.25, 0.25, 0.25], ["Pd", "4a", 0, 0, 0], ["F", "24e", 0.2246, 0, 0]], "relaxed_in": "r²SCAN", "starting_structure": "a calculated one from the Materials Project"}, "ground_state": {"method": "r²SCAN", "program": "our DFT code", "energy_above_hull_meV_per_atom": 0, "magnetic_order": "none"}, "notes_on_the_results": {"notes": ["VASP then ran HSE06 on two of the defect's structures and on the perfect cell, with the atoms held. Those are the states that were stable in r²SCAN or might become so, and the hybrid hasn't tested any other charge. The valence-band top is the perfect cell's highest level, moved by r²SCAN's step from its k-point to the true top, and the gap of 4.6 eV is HSE06's by our DFT code.", "As the Fermi level rises through the gap, the defect's charge goes from +1 to 0. (+1/0) lies 3.59 eV above the valence-band top and 1.02 eV below the conduction-band bottom. No negative state was found to be stable in the gap (but no starting structure put a second electron into the first one's distortion).", "Counting from the valence-band top, the study from r²SCAN's energies, in the same gap, has (+1/0) at 2.48 eV. That study's energy at a charge of 0 isn't plain r²SCAN's, whose self-interaction tends to spread a carrier. The trapped electron's energy is taken from its orbital, as calculated in the same structure without that carrier.", "At a charge of +1, it has 6 F at 2.49 Å. At a charge of 0, with one unpaired electron and 68% of the atoms' spin on one Pd, it has 6 F at 2.45 to 2.50 Å.", "With self-interaction taken out, the study in r²SCAN traps an electron 2.13 eV from the conduction-band bottom, at a charge of 0. Methods can differ by half an eV or more on such a carrier, even on one structure.", "Another form of this crystal is 2 meV per atom lower, so this one may be unstable to a distortion that this supercell can't hold."], "on_the_method": {"known_error": "This sort of defect wasn't checked systematically, but donors' levels deeper than 0.1 eV were 0.3 eV from measured ones on average, and anion vacancies' 0.5 eV."}}, "run_times": {"this_property": ["Our DFT code, r²SCAN single point (9 atoms, 4×4×4 k-mesh): 6 s on 4 vCPUs (AMD EPYC).", "Our DFT code, HSE06 single point (9 atoms, 4×4×4 k-mesh): 11 s on 16 vCPUs (AMD EPYC).", "Our DFT code, r²SCAN single point with band energies (9 atoms, 5×5×5 k-mesh, bands at 4 k-points): 7 s on 4 vCPUs (AMD EPYC).", "Our DFT code, r²SCAN DFPT Γ-point phonons, permittivity and Born charges with their ground state (9 atoms, 5×5×5 k-mesh, further k-points of its own for the field's response): 17 s on 16 vCPUs (AMD EPYC).", "pydefect, finite-size charge corrections, 13 runs: 2 to 3 s each on 4 vCPUs (AMD EPYC), summing to 27 s.", "Its runs, timed or not, include those on the perfect crystal, and the semilocal search for the defect's structures."]}}